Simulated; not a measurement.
{"formula": "CaSe4Br6", "space_group": "P-1", "property": "electric field gradients and quadrupole couplings", "method": {"name": "r²SCAN+rVV10", "program": "dft", "known_error": "In our tests on 74 crystals, 83 quadrupole couplings of various elements lay typically 10% from the measured ones, and within 25% four times in five, though small ones can be far off."}, "notes": ["The gradients are for atoms at rest. Vzz is the tensor's principal value of largest size. A coupling is the size of eQVzz/h, for the isotope's tabulated quadrupole moment Q (Stone, IAEA, INDC(NDS)-0833, 2021). A site's number counts its element's sites in the structure's order.", "The remaining notes are on the crystal's structure and ground state.", "The gap of a halide in r²SCAN+rVV10 is typically 25 to 35% too narrow, by our tests."], "caution": "The crystal's structure or ground state is in some doubt; see the notes after the results.", "values": {"sites": {"Ca": {"Vzz_1e21_V_per_m2": -2.68, "asymmetry": 0.49, "isotope": "43Ca", "quadrupole_coupling_size_MHz": 2.64, "highest_NQR_line_MHz": 0.552}, "Se1": {"Vzz_1e21_V_per_m2": 30.7, "asymmetry": 0.61}, "Se2": {"Vzz_1e21_V_per_m2": -71.0, "asymmetry": 0.22}, "Br1": {"Vzz_1e21_V_per_m2": 51.1, "asymmetry": 0.2, "Vzz_axis": "towards a neighbouring Se", "isotope": "79Br", "quadrupole_coupling_size_MHz": 381, "highest_NQR_line_MHz": 192}, "Br2": {"Vzz_1e21_V_per_m2": 22.2, "asymmetry": 0.25, "Vzz_axis": "towards a neighbouring Se", "isotope": "79Br", "quadrupole_coupling_size_MHz": 166, "highest_NQR_line_MHz": 83.8}, "Br3": {"Vzz_1e21_V_per_m2": 24.3, "asymmetry": 0.6, "Vzz_axis": "towards a neighbouring Se", "isotope": "79Br", "quadrupole_coupling_size_MHz": 182, "highest_NQR_line_MHz": 96.1}}}, "structure": {"cell": {"a": 6.583, "b": 7.034, "c": 8.155, "alpha": 81.2, "beta": 61.56, "gamma": 86.57}, "sites": [["Ca", "1a", 0, 0, 0], ["Se", "2i", 0.087, 0.5438, 0.66], ["Se", "2i", 0.2302, 0.6231, 0.3151], ["Br", "2i", 0.1229, 0.1383, 0.2612], ["Br", "2i", 0.2885, 0.6796, 0.9431], ["Br", "2i", 0.3612, 0.2218, 0.6424]], "relaxed_in": "r²SCAN+rVV10", "starting_structure": "a calculated one from the Alexandria database"}, "ground_state": {"method": "r²SCAN+rVV10", "program": "dft", "energy_above_hull_meV_per_atom": 44, "magnetic_order": "none"}, "notes_on_the_results": {"notes": ["By Löwdin's projections, Br1's p orbital along the axis of Vzz holds 1.44 electrons, and the two across it 1.91 each on average; Br2's p orbital along the axis of Vzz holds 1.67 electrons, and the two across it 1.88 each on average; Br3's p orbital along the axis of Vzz holds 1.64 electrons, and the two across it 1.87 each on average. These counts move charge from anions to cations, so they compare only between sites with like neighbours, and to about 0.03 electron. In our tests such counts followed large changes of a gradient, but not always those of about 10%.", "The remaining notes are on the crystal's structure and ground state.", "The crystal's relaxation moved far from the starting structure."]}, "run_times": {"this_property": ["r²SCAN+rVV10 single point with electric field gradients (11 atoms, 120 k-points): 14 s on 16 vCPUs (Intel Xeon).", "r²SCAN+rVV10 single point (11 atoms, 120 k-points): 13 s on 16 vCPUs (Intel Xeon).", "Together these used 7.2 vCPU-minutes."]}}